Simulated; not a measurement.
{"formula": "LiPb2InO6", "space_group": "R3", "property": "band gap", "method": {"name": "HSE06, without phonons or spin–orbit coupling, but for the values that name the coupling", "program": "dft", "known_error": "In our tests on 31 oxides and halides of Zn, Cd, Ga, In, Ge, Sn or Sb, HSE06's gap was nearly always narrower than the measured one, by 0.55 eV on average."}, "notes": ["HSE06's band edges were sought on its k-mesh, at points where the ground state's bands lie at or near their edges, and where its own levels pointed to a narrower gap. So a place that symmetry doesn't fix is usually taken from those bands, and is only rough.", "The change that spin–orbit coupling makes to the gap is from HSE06 made self-consistent with it.", "Coordinates of k are in the reciprocal axes of the conventional cell."], "values": {"band_gap_eV": 1.63, "gap_type": "indirect", "valence_top_at": "near k = (0.2, 0.2, 0)", "conduction_bottom_at": "Γ", "least_direct_gap_eV": 1.68, "least_direct_gap_at": "Γ", "band_gap_with_spin_orbit_eV": 1.64, "least_direct_gap_with_spin_orbit_eV": 1.67}, "structure": {"cell": {"a": 5.512, "c": 14.606}, "sites": [["Li", "3a", 0, 0, 0], ["Pb", "3a", 0, 0, 0.2182], ["Pb", "3a", 0, 0, 0.7169], ["In", "3a", 0, 0, 0.5046], ["O", "9b", 0.002, 0.2965, 0.6102], ["O", "9b", 0.0018, 0.7018, 0.1117]], "relaxed_in": "r²SCAN", "starting_structure": "a calculated one from the Alexandria database"}, "ground_state": {"method": "r²SCAN", "program": "dft", "energy_above_hull_meV_per_atom": 10, "band_gap_eV": 0.93, "band_gap_with_spin_orbit_eV": 0.94, "magnetic_order": "none"}, "run_times": {"this_property": ["HSE06 single point with band energies, 2 runs (10 atoms): 10 s (3×3×3 k-mesh, bands at 1 k-point) and 44 s (5×5×5 k-mesh, bands at 5 k-points) on 16 vCPUs (Intel Xeon).", "HSE06+SOC single point with band energies (10 atoms, 3×3×3 k-mesh, bands at 1 k-point): 45 s on 16 vCPUs (Intel Xeon).", "Together these used 26 vCPU-minutes."]}}